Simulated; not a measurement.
{"film": "amorphous In–Zn oxide (In:Zn = 1:3)", "defect": "one added Cl", "series": "Added Cl atoms in amorphous In–Zn oxide (In:Zn = 1:3), from site to site", "method": "Plane-wave PAW DFT in our DFT code, at the one k-point (¼, ¼, ¼) and at the film's own fixed lattice. r²SCAN found the structures, with the middle of a smooth cutoff at 330 eV in the searches and then at 540 eV. HSE06, DD-PBE0 and HISS are single points at those structures, at 510 eV. DD-PBE0 has 1/ε∞ = 0.252 of exact exchange, by the film's calculated ε∞, and HISS is a double range-separated hybrid. An even number of electrons was relaxed without spin, and then tested for a lower magnetic state in r²SCAN, but not in the hybrids. \"HSE06, relaxed\" is no single point, but has each structure converged again in HSE06. At each charge DFT relaxed starting structures about the site. Where a first round of those gave a form of the wanted sort, with an even number of electrons, a learned potential proposed more. The lowest form of that sort was taken, which needn't be the lowest in the cell. Where hops were searched, it then settled, step by step, into any lower minimum that it reaches with its charge kept, either over less than 0.2 eV or, if that minimum is no hop away, by a way no higher than its lowest hop. The film wasn't annealed about it. Only the ion Cl⁻ was searched, between the film's atoms or in the place of an O that it pushes out. The first starts lay within about 3.5 Å of the chosen O, and were followed wherever they relaxed to. A formation energy has the Fermi level at the same method's conduction edge, counts Cl from ½Cl₂ at rest, and has Kumagai and Oba's correction for a charge's images. The edges are from a 2×2×2 mesh through Γ. Electrons that spread over more than a quarter of the atoms are the band's, and give no value. Atoms' charges and spins, lengths and harmonic wavenumbers are r²SCAN's, the last with all but the defect's own atoms held. A free energy adds the ideal gases, those atoms' modes and an O₂'s spin states, less the chosen O's three modes for each O of the film that those atoms include or replace, and no other change in the film's vibrations or edges. To see whether the glass itself had relaxed, each of r²SCAN's forms was undone and relaxed, which can miss a gain. A form one hop away wasn't, and may include one. It's the end of a hop that was recorded, and others may end lower. In, Ga and Zn count as bonded to O, F or N within 2.65, 2.35 and 2.5 Å, and to Cl within 0.35 more. Two anions are bonded within 2.1 Å, or 2.3 with Cl. A metal's count of O leaves out an added O₂. Its bond to O is broken or made if it passes that length by 0.15 Å on both sides. Coordinates are in Å from the middle of the defect's anions, or from the O that has most of a lone hole, as are a form's distances to the chosen site and to other forms. The film's change leaves out any atom that is added or taken out, with its bonds.", "film's_making": "The film is modelled by 7 cubic, periodic and stoichiometric cells of 153 atoms, with no surface and no hydrogen of their own. A learned potential cooled each from a melt, at 30 K/ps from 1,900 to 700 K, at no pressure. Most compositions were cooled more slowly, but those like this one then tend to crystallise. 3 more of this film's cells were dropped for beginning to crystallise. r²SCAN relaxed the cells to zero pressure, though a cube keeps a shear stress of about 1 GPa, and aged them: it put a vacancy (neutral, and +2) or a proton at each O, or a hydride beside each metal atom, relaxed, undid that and relaxed again, and kept any form that was over 0.04 eV lower with no O–O or metal–metal bond. A wider search can still find lower ones. A sputtered or ALD film isn't made so, and its structure may differ.", "known_errors": "At 30 sites of ten such defects in three compositions, r²SCAN's search was repeated with up to twice the starts and other random shakes. Of their 55 forms, 51 kept their energy within 0.05 eV. The other four differed by 0.3 to 0.5 eV (20 to 35% of r²SCAN's mean gap), two each way, so a search can miss a lower form. In cells four times as large, relaxed again in r²SCAN at the lower cutoff and with no new search, 55 formation energies moved by 0.13 eV, and 39 levels by 0.12 (root mean squares; both about 9% of that gap). Those of charged added O, of two holes and of two trapped electrons moved by up to 0.5. At the same structures, 16 r²SCAN levels differed in VASP by 0.04 eV, and 47 formation energies by 0.08 (root mean squares; 3 and 6% of that gap).", "lab_check": "No energy or level of this defect in an amorphous film was compared with a measurement, so those and their trends with composition are unchecked. In crystals, the enthalpies of making ZnCl₂, GaCl₃ and InCl₃ from their metals' oxides and Cl₂, with O₂ given off, were compared with measured ones, at 298 K and with r²SCAN's harmonic modes. HSE06's were 0.06 eV off for each Cl (a root mean square; 25% of these small enthalpies), within our bar of 0.2 eV, r²SCAN's 28%, DD-PBE0's 24% and HISS's 9%. HSE06's changes between metals were off by 12% of the measured changes, within our bar of 50%. None has dispersion, which would lower these open crystals, so errors may cancel there. HSE06's gap of amorphous InGaZnO₄ is 21% under measured ones, and DD-PBE0's and HISS's are 8 to 9% over.", "cell": {"atoms": "In18 Zn54 O81", "side_Å": 12.36, "film's_density_g/cm³": 6.03}, "site": "cell 4, site 100, an O that was chosen at random, apart from its cell's others", "cell's_gap_eV": {"r²SCAN": 1.01, "HSE06": 2.14, "DD-PBE0": 2.85, "HISS": 3.04, "HSE06, relaxed": 2.18}, "calculated_static_permittivity_in_the_correction": 13.3, "charges": [{"charge": "−1", "starting_structures": "54", "it_is": "a chloride ion", "its_anions": [{"atom": "Cl", "its_metals_(and_how_many_O_each_has)": "Zn at 2.32 Å (4 O), Zn at 2.64 Å (4 O), In at 2.79 Å (4 O)", "Bader_charge_e": -0.67}], "from_the_chosen_site_Å": 1.93, "film's_change": {"furthest_move": "In by 2.75 Å", "move_over_0.5_Å": "6 In, 18 Zn and 23 O", "bonds_broken": "7 In–O and 21 Zn–O", "bonds_made": "9 In–O and 23 Zn–O"}, "atoms_within_3.5_Å_xyz": "Cl 0.00 0.00 0.00; Zn 0.28 -0.08 2.30; Zn 2.40 -1.09 -0.08; In 1.60 2.22 0.54; Zn -0.78 2.06 -1.82; O 0.40 1.04 -2.87; O -2.51 0.86 -1.57; O 1.18 -2.87 0.02; O 0.44 2.10 2.24; O 2.95 0.89 -0.44; O -0.88 -1.70 2.50; Zn -2.60 -1.23 -1.61; O 0.43 3.20 -0.82; O 2.37 -1.26 -2.05; O 2.21 -0.83 2.52; Zn -0.25 -3.15 1.43", "its_own_atoms'_wavenumbers_cm⁻¹": [246, 174, 150], "formation_energy_eV": {"r²SCAN": -1.11, "HSE06": -0.99, "DD-PBE0": -1.32, "HISS": -1.58, "HSE06, relaxed": -1.0}, "of_which_the_images'_correction_in_r²SCAN_eV": 0.11, "to_add_for_a_free_energy_eV": {"against": "1 bar of Cl₂"}}], "notes": ["At charge −1, this is the form into which it settled while its hops were searched, 0.87 eV under the first search's lowest in r²SCAN.", "At charge −1, the film doesn't go back once the defect is undone, but in r²SCAN stays 0.45 eV over where it began."], "note_on_the_runs": "A run of rough relaxations has up to four, with the time of all and the steps of the longest.", "run_times": ["rough r²SCAN relaxations of a search, in our DFT code, 22 runs (153 to 154 atoms): 62 to 1,764 s each on 4 vCPUs (AMD EPYC, Intel Xeon).", "relaxations with a learned potential, and not DFT (154 atoms): 7 s on one shared H100.", "r²SCAN relaxation and single point, in our DFT code, 4 runs (153 to 154 atoms): 129 to 316 s each on 8 vCPUs (AMD EPYC, AMD EPYC 9755, Intel Xeon).", "single points in HSE06, DD-PBE0, HISS, with the search for lower states, in our DFT code, 2 runs (154 atoms): 50 to 80 s each on one H100.", "HSE06 relaxation and single point, in our DFT code, 2 runs (154 atoms): 20 s each on one H100.", "r²SCAN force constants by finite differences, in our DFT code, 3 runs (153 to 154 atoms): 129 to 254 s each on 8 vCPUs (AMD EPYC, Intel Xeon).", "the molecule Cl₂ in each method, with its modes, in our DFT code (2 atoms): 154 s on 8 vCPUs (AMD EPYC).", "rough r²SCAN relaxations of a search, in our DFT code (153 atoms): 7 s on one H200.", "r²SCAN relaxation and single point, in our DFT code (153 atoms): 16 s on one H200.", "single points in HSE06, DD-PBE0, HISS, with the search for lower states, in our DFT code (153 atoms): 40 s on one H200.", "HSE06 relaxation and single point, in our DFT code (153 atoms): 24 s on one H200.", "single points in r²SCAN, HSE06, DD-PBE0, HISS, with the search for lower states, in our DFT code (153 atoms): 109 s on one H200.", "single points in HSE06, with the search for lower states, in our DFT code (153 atoms): 31 s on one H200."]}